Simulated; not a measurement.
{"material": "amorphous Al₄₃Na₂₉Si₂₈ oxide", "nominal_atomic_percent": {"Al": 18.3, "Na": 12.34, "O": 57.45, "Si": 11.91}, "how_its_cells_were_made": "The learned potential PET-MAD-S 1.6 cooled 6 melts of about 100 atoms (starting temperature 3700 to 4300 K) at 81 to 94 K/ps, with its pressure corrected to DFT's, to 45% of their starting temperature, and then to 300 K in a few ps. VASP, in r²SCAN+rVV10 without spin, then relaxed each glass's atoms and volume at 0 K. Springs kept the hot anions from pairing. So fast a quench leaves more disorder than a real glass has, and the composition may really crystallise or unmix.", "cell": "Number 1 of 6. One cell's values scatter about the glass's.", "atoms_in_the_cell": {"Al": 18, "Na": 12, "O": 57, "Si": 12}, "structure": {"method": "A learned potential's quench, last relaxed in r²SCAN+rVV10 by our DFT code.", "cubic_cell_side_angstrom": 10.955, "positions_angstrom": {"Al": [[10.39, 5.19, 6.23], [0.99, 4.37, 10.47], [3.71, 8.24, 4.8], [9.78, 7.73, 7.94], [2.63, 5.42, 5.44], [4.97, 0.1, 5.79], [7.3, 2.53, 9.66], [1.29, 4.34, 2.43], [1.37, 7.72, 6.1], [6.21, 9.73, 3.57], [5.9, 5.44, 5.65], [9.93, 1.6, 10.55], [0.8, 9.86, 9.49], [9.82, 9.27, 5.32], [10.49, 7.51, 10.8], [4.77, 2.19, 8.78], [5.1, 1.12, 2.69], [5.92, 5.03, 8.68]], "Na": [[9.49, 4.19, 8.75], [3.23, 2.23, 5.21], [9.39, 4.96, 0.58], [7.35, 10.53, 9.02], [5.08, 8.19, 1.32], [10.15, 1.25, 7.5], [6.37, 8.08, 6.94], [8.3, 9.47, 1.17], [4.43, 10.89, 10.82], [10.05, 1.37, 3.14], [6.7, 5.49, 1.07], [4.11, 3.63, 0.61]], "O": [[7.87, 1.73, 6.26], [6.01, 1.38, 9.73], [6.58, 8.77, 10.51], [9.68, 6.08, 7.52], [9.03, 7.98, 4.52], [2.06, 9.01, 5.02], [6.34, 2.11, 2.0], [3.53, 1.59, 1.91], [7.52, 10.66, 4.35], [10.61, 3.21, 10.63], [1.52, 1.76, 7.35], [10.79, 8.42, 6.56], [6.7, 6.16, 9.78], [4.76, 5.3, 1.96], [0.91, 6.06, 5.7], [8.85, 1.33, 1.09], [8.57, 3.39, 2.69], [7.6, 3.5, 0.19], [3.44, 0.19, 6.5], [10.7, 8.91, 0.97], [10.63, 4.97, 2.56], [2.03, 4.26, 0.9], [5.01, 9.39, 4.91], [7.0, 8.31, 2.86], [8.22, 5.97, 2.9], [1.25, 2.67, 3.03], [10.77, 0.21, 9.98], [10.88, 3.68, 7.0], [6.73, 6.81, 4.97], [3.09, 7.12, 6.06], [1.78, 9.22, 2.54], [6.7, 3.93, 5.53], [2.53, 3.97, 6.38], [2.0, 9.61, 10.81], [10.82, 8.35, 9.24], [7.19, 3.65, 8.16], [9.41, 4.68, 4.91], [3.42, 1.11, 9.0], [1.74, 4.01, 8.93], [0.2, 5.95, 10.61], [5.55, 5.9, 7.26], [4.88, 3.83, 9.4], [0.98, 0.46, 1.59], [5.33, 2.17, 7.07], [10.82, 10.22, 4.23], [1.67, 10.17, 8.05], [2.2, 0.47, 3.88], [2.38, 5.26, 3.53], [3.94, 7.41, 3.31], [4.39, 5.25, 4.73], [5.4, 10.42, 2.2], [8.75, 1.73, 9.24], [9.05, 10.39, 6.43], [8.74, 7.26, 10.91], [6.4, 10.57, 6.76], [5.06, 1.14, 4.42], [8.13, 8.15, 8.46]], "Si": [[1.46, 3.41, 7.48], [1.42, 10.01, 3.91], [9.25, 4.74, 3.35], [7.69, 0.14, 5.91], [7.8, 2.52, 1.51], [2.53, 0.54, 7.77], [7.48, 7.6, 9.9], [2.04, 1.37, 2.5], [3.96, 5.79, 3.2], [1.09, 9.79, 1.17], [7.77, 7.26, 3.84], [6.76, 2.87, 6.69]]}}, "density": {"method": "The volume that VASP's r²SCAN+rVV10 gave after the learned potential's quench.", "known_error": "It was 4% from the measured density (root mean square) in 45 oxide glasses and dense films.", "g_per_cm3": 2.54}, "thermal_conductivity": {"method": "Calculated by the harmonic theory of Allen and Feldman, in r²SCAN+rVV10 without spin, by our plane-wave PAW DFT code. That relaxed the cell's atoms again at its volume, to 0.003 eV/Å, and found its force constants by perturbation theory, at 500 eV and Γ. They were interpolated to 4×4×4 wavevectors, with the long-ranged forces of the Born charges. A mode's diffusivity sums its couplings to the others by the heat flux, and we gave that sum's delta function a Gaussian's standard deviation of 1.3 meV, which is four spacings of the lower half of the modes. The modes have Bose–Einstein statistics, and the structure is frozen at every temperature. Anharmonicity, the long free paths of sound waves, any electrons' heat and a film's interfaces are left out.", "known_error": "It usually reads low, and it failed its check on films. For about 55 bulk oxide glasses at room temperature, it gave a median 0.8 of the measured value, and 0.65 to 1.1 for eight in ten. About a quarter of those were measured as diffusivities, which we multiplied by our own heat capacities. For 19 oxide and nitride films the median was 0.8 too, but that range was 0.5 to 1.6, and it predicted the changes between one laboratory's films no better than assuming none. In–Zn and In–Ga–Zn oxides read 0.45 to 0.75, and no oxide of Hf or Zr could be checked. Other temperatures are nearly unchecked, and the cold values can be much lower still, as Si₃N₄'s was at 100 K.", "at_300_k_w_per_m_k": 0.908, "along_x_y_and_z_at_300_k_w_per_m_k": [0.949, 0.97, 0.806], "by_temperature_w_per_m_k": {"100 K": 0.465, "150 K": 0.641, "200 K": 0.761, "250 K": 0.846, "300 K": 0.908, "400 K": 0.991, "500 K": 1.04, "600 K": 1.07}}, "dielectric_response": {"method": "Perturbation theory in r²SCAN+rVV10 by our DFT code, on a shifted 2×2×2 mesh, with the ions' part from the harmonic modes at Γ. One soft mode can dominate that part in a cell.", "known_error": "These weren't themselves checked against measurements. In 356 oxide cells both constants were a median 2% above those of a method in VASP, whose static constant erred by about 25% against measured oxides. That one was 1.6 to 1.8 times too high for five of nine films with much La or Zr, and only 0.4 to 0.6 of the four highest measured constants, those of Nb₂O₅, SrTa₂O₆, LaLuO₃ and a bismuth borate.", "electronic_dielectric_constant": 2.35, "static_dielectric_constant": 8.57, "mean_born_charges_e": {"Al": 2.55, "Na": 1.08, "O": -1.66, "Si": 2.97}}, "run_times": ["r²SCAN+rVV10 relaxation, perturbation theory with a field and Allen–Feldman sums in our DFT code (99 atoms): 385 s on 16 vCPUs (AMD EPYC)."]}